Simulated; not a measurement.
{"material": "amorphous SiO₂/largely crystalline HfO₂ with an oxide layer of 50% La and 50% U", "family": "dipole layers between amorphous silica and largely crystalline hafnia", "design": {"dopant": "U", "codopant": "La", "share": 50}, "added_cations_1e14_per_cm2": {"La": 3.63, "U": 3.63}, "method": "Learned potentials made this structure. NEP89 quenched the two films, and PET-MAD relaxed them, and then, with every mass set to 25 u, melted the middle of the stack at 5000 K, held it at 3200 K for 4.5 ps, cooled it to 1400 K in 9 ps and then to 100 K, and relaxed it. r²SCAN at 500 eV (PAW, Γ point, dipole correction) then relaxed it for up to 12 steps, towards 0.12 eV/Å. Atoms tagged 0 stayed where the potentials put them, and those tagged 2 moved as one body. The undoped stacks' and crystalline oxides' values were calculated beforehand in the DFT code, with the same PAW files. A threshold shift is the vacuum step of a blank, which is the same stack with a layer of HfO₂, less this stack's.", "check_against_measurements": "This method missed its check: for six elements, differences between mean shifts were 0.32 V off, where 0.25 was allowed and predicting no change gives 0.44. That supports a large change's direction, and not its size. The other quantities are unchecked. No measured shift was compared for U.", "limits": "There is no silicon channel, gate metal or fixed charge, and the layer was put at the interface by hand. The potentials have no explicit long-range electrostatics. PET-MAD's energies favour large dipoles more than r²SCAN's do, so it probably exaggerates differences between layers. The slab's free faces can set its gap. The melt's height is fixed by an assumed volume for each oxide, which the added thickness mostly repeats.", "note": "This is one small glass. Its step scatters from glass to glass by 0.6 to 1.2 V, depending on the layer, so only the mean of many is a prediction. A state's shares are as the DFT code divides it among the atoms, and another division would give other shares.", "zero_of_the_shifts": "The blank only adds HfO₂ to HfO₂, which should shift nothing, yet its vacuum step lies 0.26 ± 0.05 V from that of the stack with no layer, for an unknown cause. So the zero of these shifts is unsure by about that much, and those from the blank were mostly more negative than the measured ones.", "threshold_shift_of_all_cells_V": {"mean": -0.339, "standard_error": 0.064, "cells": 125, "mean_from_the_stack_with_no_layer": -0.081}, "r2SCAN": {"vacuum_step_hafnia_less_silica_eV": -1.657, "slab_gap_eV": 1.021, "highest_filled_state_shares": {"Si": 0.02, "O": 0.79, "Hf": 0.01, "U": 0.18, "La": 0.0}, "lowest_empty_state_shares": {"Si": 0.0, "O": 0.14, "Hf": 0.01, "U": 0.85, "La": 0.0}, "threshold_shift_V": -0.648, "largest_force_left_eV_per_angstrom": 0.067, "dopants": {"La": {"effective_coordination_number": 5.16, "oxygen_bond_angstrom": 2.418, "share_of_its_oxygens_on_Si": 0.48, "share_of_its_oxygens_on_Hf": 0.29}, "U": {"effective_coordination_number": 4.06, "oxygen_bond_angstrom": 1.997, "share_of_its_oxygens_on_Si": 0.32, "share_of_its_oxygens_on_Hf": 0.32}}, "Si_O_Si_bridges": 40, "oxygens_on_one_Si": 16, "O_O_bonds": 0}, "structure_from_the_learned_potentials": {"cell_angstrom": [10.5, 10.5, 30.0], "elements": "Si O Si Si Si O O Si O O Si O O O O O Si O Si O O O O Si O Si Si O O O O Si O O O Si Si Si O O O Si Si Si Si O Si O O O O O O Si O O Si O O O O O O O O O Si O O Si O O Hf Hf O O O O Hf O Hf O O O O O O O Hf O O O O Hf Hf O O O Hf Hf O O Hf Hf O O O Hf O O O O O O O Hf Hf O Hf O O O O O O O O Hf O Hf O Hf Hf O O Hf O Hf O Hf O Hf Hf O O U O O O O O O U O O O La O O La O O U O La O O O U La", "tags": "00010100000110000111010101100011010000111011011010101100001101001110101121222121112211121121222212212221221122112221221111221112121121122122111111111111111111111111111111", "positions_angstrom": [[4.517, 4.554, 6.13], [3.075, 4.313, 6.823], [4.161, 9.939, 6.147], [9.478, 10.485, 12.394], [8.043, 7.101, 6.213], [3.403, 4.485, 10.83], [4.951, 3.144, 5.474], [3.866, 0.668, 8.628], [1.1, 3.578, 8.49], [8.564, 9.489, 8.579], [5.426, 1.963, 6.491], [9.105, 9.694, 11.045], [8.224, 0.038, 13.442], [9.339, 2.092, 8.218], [1.422, 2.11, 6.383], [8.844, 5.83, 5.616], [1.598, 0.598, 6.964], [4.429, 7.929, 13.95], [5.435, 0.4, 11.285], [7.052, 8.079, 10.326], [9.036, 8.365, 6.275], [6.491, 4.345, 16.775], [6.899, 2.22, 7.056], [2.989, 4.636, 12.341], [2.257, 0.732, 8.442], [6.067, 6.943, 10.905], [7.864, 9.463, 10.05], [7.51, 6.721, 7.71], [4.508, 1.939, 7.844], [8.569, 0.456, 6.322], [5.313, 9.752, 12.43], [1.05, 8.491, 13.598], [5.689, 4.797, 7.237], [2.299, 8.504, 12.484], [2.621, 10.382, 5.928], [6.006, 6.187, 8.009], [9.541, 4.578, 6.332], [8.461, 1.982, 6.837], [4.581, 7.468, 11.333], [5.766, 5.975, 9.574], [1.703, 8.771, 15.046], [9.264, 9.726, 7.111], [5.072, 3.867, 17.351], [3.559, 7.523, 12.592], [1.624, 3.633, 6.937], [2.486, 5.864, 19.57], [7.901, 9.134, 14.222], [5.227, 0.574, 5.676], [6.623, 5.838, 11.935], [0.638, 4.596, 6.073], [10.409, 4.109, 15.446], [5.017, 7.252, 7.288], [6.755, 0.122, 10.362], [5.05, 9.446, 14.006], [9.304, 4.631, 7.965], [4.519, 5.859, 5.139], [5.155, 7.275, 5.662], [0.322, 10.137, 7.156], [6.397, 9.212, 14.876], [5.275, 1.745, 12.133], [6.736, 7.377, 5.278], [9.223, 3.724, 13.013], [4.384, 8.617, 5.241], [4.37, 9.854, 7.787], [9.896, 1.523, 12.055], [9.971, 3.55, 10.431], [9.072, 2.896, 11.614], [8.979, 3.137, 5.815], [1.518, 4.039, 12.762], [10.008, 3.449, 8.85], [4.237, 0.51, 10.172], [2.632, 1.616, 13.368], [3.72, 2.9, 23.341], [1.946, 4.133, 20.583], [8.964, 1.489, 22.855], [3.723, 1.528, 24.815], [1.973, 4.018, 23.038], [5.448, 8.749, 19.308], [0.222, 2.903, 23.336], [7.572, 0.235, 20.97], [3.6, 1.618, 18.541], [7.241, 3.012, 21.251], [5.469, 1.489, 22.855], [3.718, 6.788, 24.786], [5.5, 0.928, 19.255], [7.887, 7.995, 13.109], [0.407, 5.473, 20.954], [1.976, 9.275, 23.027], [5.69, 4.34, 20.668], [5.203, 6.208, 19.908], [7.221, 4.348, 24.859], [8.888, 2.849, 19.105], [3.718, 4.346, 24.861], [0.224, 8.158, 23.307], [5.469, 5.496, 24.425], [8.969, 4.015, 23.044], [3.78, 3.623, 21.266], [3.727, 9.584, 24.845], [8.974, 0.233, 24.433], [0.617, 6.912, 19.424], [5.469, 4.016, 23.049], [0.223, 4.348, 24.854], [7.224, 8.155, 23.311], [7.025, 7.223, 19.324], [0.22, 6.788, 24.779], [5.466, 6.743, 22.833], [1.977, 8.619, 19.312], [9.292, 4.59, 20.063], [5.478, 9.272, 23.03], [1.973, 6.748, 22.829], [10.354, 0.193, 20.552], [3.287, 0.633, 20.415], [7.218, 1.53, 24.816], [0.225, 9.586, 24.845], [0.223, 1.529, 24.806], [8.973, 9.066, 20.679], [3.725, 8.155, 23.308], [7.218, 6.788, 24.787], [8.954, 1.716, 20.677], [10.349, 1.497, 15.054], [2.856, 0.174, 17.574], [6.935, 7.176, 17.411], [8.965, 6.744, 22.829], [7.228, 9.585, 24.85], [2.183, 3.075, 18.904], [7.911, 5.689, 14.64], [2.393, 3.185, 15.273], [1.972, 5.496, 24.417], [7.147, 8.274, 21.229], [7.218, 2.902, 23.342], [1.072, 7.098, 17.451], [3.782, 7.493, 19.279], [8.971, 5.496, 24.42], [3.673, 8.655, 21.199], [9.12, 7.19, 19.688], [5.476, 0.234, 24.434], [1.977, 1.492, 22.853], [8.863, 9.83, 17.157], [8.973, 9.273, 23.028], [1.976, 0.234, 24.431], [3.744, 7.818, 17.341], [1.833, 9.865, 20.883], [1.94, 8.944, 16.984], [5.128, 3.546, 18.963], [10.362, 5.089, 18.514], [0.748, 2.746, 14.068], [8.066, 9.256, 18.895], [7.604, 2.767, 11.078], [4.197, 0.031, 14.772], [6.012, 2.437, 14.711], [0.225, 9.802, 13.105], [7.432, 5.315, 20.047], [4.243, 2.115, 14.278], [0.343, 8.299, 21.207], [4.451, 2.443, 16.849], [8.162, 1.074, 16.838], [5.598, 3.769, 10.997], [2.943, 6.109, 12.987], [4.251, 3.979, 13.188], [5.614, 6.563, 15.871], [0.072, 2.999, 21.161], [0.134, 7.163, 13.629], [8.814, 6.06, 13.048], [8.847, 8.826, 15.461], [1.626, 4.85, 16.916], [4.062, 5.067, 16.936], [9.426, 6.211, 11.382], [0.214, 9.797, 17.579], [5.509, 10.212, 20.725], [8.275, 3.067, 16.029]]}, "structure_after_r2SCAN": {"cell_angstrom": [10.5, 10.5, 30.0], "elements": "Si O Si Si Si O O Si O O Si O O O O O Si O Si O O O O Si O Si Si O O O O Si O O O Si Si Si O O O Si Si Si Si O Si O O O O O O Si O O Si O O O O O O O O O Si O O Si O O Hf Hf O O O O Hf O Hf O O O O O O O Hf O O O O Hf Hf O O O Hf Hf O O Hf Hf O O O Hf O O O O O O O Hf Hf O Hf O O O O O O O O Hf O Hf O Hf Hf O O Hf O Hf O Hf O Hf Hf O O U O O O O O O U O O O La O O La O O U O La O O O U La", "tags": "00010100000110000111010101100011010000111011011010101100001101001110101121222121112211121121222212212221221122112221221111221112121121122122111111111111111111111111111111", "positions_angstrom": [[4.517, 4.554, 6.13], [3.075, 4.313, 6.823], [4.161, 9.939, 6.147], [9.595, 10.597, 12.383], [8.043, 7.101, 6.213], [3.55, 4.563, 10.768], [4.951, 3.144, 5.474], [3.866, 0.668, 8.628], [1.1, 3.578, 8.49], [8.564, 9.489, 8.579], [5.426, 1.963, 6.491], [9.16, 9.887, 11.012], [8.35, 0.166, 13.446], [9.339, 2.092, 8.218], [1.422, 2.11, 6.383], [8.844, 5.83, 5.616], [1.598, 0.598, 6.964], [4.534, 7.998, 13.973], [5.46, 0.436, 11.264], [7.167, 8.138, 10.37], [9.036, 8.365, 6.275], [6.705, 4.521, 16.772], [6.899, 2.22, 7.056], [3.089, 4.713, 12.264], [2.257, 0.732, 8.442], [6.198, 6.983, 10.912], [7.91, 9.547, 10.056], [7.51, 6.721, 7.71], [4.508, 1.939, 7.844], [8.569, 0.456, 6.322], [5.437, 9.765, 12.393], [1.211, 8.633, 13.622], [5.689, 4.797, 7.237], [2.449, 8.604, 12.503], [2.621, 10.382, 5.928], [6.006, 6.187, 8.009], [9.541, 4.578, 6.332], [8.461, 1.982, 6.837], [4.715, 7.489, 11.367], [5.848, 6.019, 9.592], [1.87, 9.019, 15.047], [9.264, 9.726, 7.111], [5.284, 4.061, 17.352], [3.678, 7.584, 12.604], [1.624, 3.633, 6.937], [2.706, 6.103, 19.585], [8.09, 9.24, 14.209], [5.227, 0.574, 5.676], [6.817, 5.905, 11.937], [0.638, 4.596, 6.073], [10.598, 4.242, 15.406], [5.017, 7.252, 7.288], [6.756, 0.176, 10.305], [5.207, 9.502, 13.973], [9.304, 4.631, 7.965], [4.519, 5.859, 5.139], [5.155, 7.275, 5.662], [0.322, 10.137, 7.156], [6.565, 9.196, 14.812], [5.282, 1.766, 12.142], [6.736, 7.377, 5.278], [9.304, 3.813, 13.049], [4.384, 8.617, 5.241], [4.37, 9.854, 7.787], [10.067, 1.634, 12.106], [9.938, 3.613, 10.423], [9.151, 2.949, 11.669], [8.979, 3.137, 5.815], [1.626, 4.082, 12.64], [10.008, 3.449, 8.85], [4.238, 0.522, 10.178], [2.73, 1.652, 13.479], [3.957, 3.156, 23.349], [2.175, 4.379, 20.595], [9.2, 1.745, 22.864], [3.959, 1.784, 24.824], [2.21, 4.274, 23.047], [5.663, 9.004, 19.32], [0.458, 3.16, 23.344], [7.754, 0.496, 21.038], [3.821, 1.85, 18.577], [7.503, 3.295, 21.256], [5.706, 1.746, 22.863], [3.955, 7.044, 24.794], [5.773, 1.125, 19.296], [8.162, 8.126, 13.068], [0.614, 5.712, 20.963], [2.212, 9.531, 23.035], [5.929, 4.586, 20.658], [5.436, 6.44, 19.881], [7.458, 4.604, 24.868], [9.142, 3.061, 19.124], [3.954, 4.602, 24.869], [0.46, 8.414, 23.315], [5.706, 5.752, 24.433], [9.206, 4.271, 23.052], [4.012, 3.875, 21.269], [3.963, 9.84, 24.853], [9.21, 0.49, 24.441], [0.835, 7.146, 19.437], [5.705, 4.272, 23.057], [0.46, 4.604, 24.862], [7.46, 8.411, 23.32], [7.256, 7.466, 19.319], [0.457, 7.044, 24.787], [5.703, 6.999, 22.841], [2.2, 8.863, 19.323], [9.511, 4.807, 20.063], [5.715, 9.529, 23.038], [2.21, 7.004, 22.837], [10.592, 0.422, 20.58], [3.587, 0.845, 20.46], [7.455, 1.786, 24.825], [0.462, 9.842, 24.853], [0.459, 1.785, 24.814], [9.206, 9.304, 20.702], [3.962, 8.412, 23.317], [7.455, 7.044, 24.796], [9.195, 1.95, 20.685], [10.485, 1.624, 15.062], [3.026, 0.432, 17.63], [7.191, 7.475, 17.414], [9.202, 7.0, 22.838], [7.464, 9.841, 24.859], [2.421, 3.298, 18.931], [8.07, 5.858, 14.673], [2.597, 3.4, 15.22], [2.209, 5.752, 24.426], [7.336, 8.545, 21.227], [7.455, 3.158, 23.35], [1.286, 7.335, 17.46], [3.994, 7.719, 19.273], [9.207, 5.752, 24.428], [3.932, 8.895, 21.205], [9.338, 7.452, 19.715], [5.712, 0.49, 24.442], [2.213, 1.748, 22.862], [9.019, 10.021, 17.147], [9.21, 9.529, 23.036], [2.213, 0.49, 24.439], [3.94, 8.064, 17.36], [2.057, 10.098, 20.887], [2.122, 9.19, 16.986], [5.353, 3.753, 18.969], [10.601, 5.326, 18.535], [0.916, 2.856, 14.067], [8.284, 9.542, 18.953], [7.674, 2.685, 11.22], [4.471, 0.156, 14.762], [6.159, 2.688, 14.605], [0.332, 9.875, 13.063], [7.656, 5.542, 19.975], [4.37, 2.25, 14.307], [0.59, 8.544, 21.218], [4.669, 2.63, 16.854], [8.278, 1.239, 16.794], [5.738, 3.822, 11.025], [3.027, 6.172, 12.948], [4.345, 4.055, 13.128], [5.903, 6.726, 15.863], [0.306, 3.233, 21.174], [0.342, 7.276, 13.708], [9.029, 6.172, 13.077], [9.025, 8.989, 15.465], [1.803, 5.083, 16.884], [4.275, 5.261, 16.939], [9.657, 6.281, 11.422], [0.38, 10.013, 17.561], [5.75, 10.422, 20.753], [8.373, 3.184, 15.824]]}, "run_times": ["melt and quench of 2 cells with the learned potential PET-MAD, 64 runs (170 atoms): 2,102 to 7,234 s each on 4 vCPUs (AMD EPYC, Intel Xeon).", "r²SCAN relaxation, 128 runs (170 atoms): 391 to 4,549 s each on 16 vCPUs (AMD EPYC, Intel Xeon).", "HSE06 single point, 4 runs (170 atoms): 601 to 2,364 s each on 16 vCPUs (AMD EPYC, Intel Xeon)."]}